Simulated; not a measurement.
{"formula": "Sr2CuZnO2Se2", "space_group": "P3m1", "property": "lattice thermal conductivity", "of": {"temperature_K": 600}, "method": {"name": "the phonons' Boltzmann equation with three-phonon, four-phonon and isotope scattering but none by electrons or spins, and wave-like tunnelling between branches, on forces from r²SCAN", "program": "The DFT code, phono3py 4.13 and FourPhonon 1.3, with our own scripts for the force constants", "known_error": "In our tests near 300 K, some in PBEsol, crystals that were too anharmonic for this method or had imaginary modes came out at 0.3 to 4 times the measured value."}, "notes": ["The crystal is taken as perfectly ordered, and any mixing of its elements on one kind of site, as in a solid solution, would usually lower the conductivity, and greatly if their masses differ widely.", "An element's sites are numbered in the order in which the structure lists them.", "The supercells' electrons are smeared by 0.2 eV, which weakens any anomaly that comes from the Fermi surface.", "Wavevectors q are in the reciprocal axes of the conventional cell.", "The remaining notes are on the crystal's structure and ground state.", "r²SCAN binds monovalent Cu in oxides too weakly against divalent Cu and the metal, by about 0.1 eV for each Cu atom in our test against measurement. So it makes Cu₂O unstable against CuO and Cu, though the real one is stable."], "caution": "Some of these results are doubtful; see the notes after them.", "structure": {"cell": {"a": 4.001, "c": 11.68}, "sites": [["Sr", "1a", 0, 0, 0], ["Sr", "1b", "1/3", "2/3", 0.4915], ["Cu", "1c", "2/3", "1/3", 0.219], ["Zn", "1c", "2/3", "1/3", 0.7139], ["O", "1c", "2/3", "1/3", 0.057], ["O", "1c", "2/3", "1/3", 0.5519], ["Se", "1a", 0, 0, 0.2851], ["Se", "1b", "1/3", "2/3", 0.7942]], "relaxed_in": "r²SCAN", "starting_structure": "a calculated one from the Open Quantum Materials Database"}, "values": {"conductivity_W_per_m_K": null}, "ground_state": {"method": "r²SCAN", "program": "dft", "energy_above_hull_meV_per_atom": 53, "magnetic_order": "ferromagnetic", "kind_of_order_is_decided_in_this_method": false}, "notes_on_the_results": {"notes": ["The conductivity isn't settled, since in displacements as large as thermal motion's at 600 K the cubic forces are 34.2% of the harmonic ones, and we trust force constants of the lattice at rest only up to 30%. Its phonons' widths are on average 5.1% of their frequencies. The fitted force constants give no imaginary phonon.", "The solution itself came to 1.77 W/(m K), as a mean over directions. That and the figures below may be far off, and count as no values. In our tests, crystals that were too anharmonic mostly came out at 0.4 to 0.9 times their measured conductivities, but CuI at 4 times. The force constants were fitted to the forces in 162 randomly displaced supercells, without the long-range forces of Born charges, which need a gap.", "By direction, the solution came to 2.19 W/(m K) in the plane of a and b, and 0.93 along c.", "The forces are those of the ferromagnetic state that was calculated, at 0 K. Heat that the spins carry is left out, and so is their scattering of phonons. That scattering would lower the lattice's part, above all where the spins are disordered. In r²SCAN the crystal has no gap, or one of under 0.1 eV. Heat that electrons carry, which is most of a good metal's, is left out, and so is their scattering of phonons. In our test, InAs, InSb and black phosphorus, whose calculated gaps are under 0.1 eV, came within 13% of their measured conductivities. Cu, TiC and θ-TaN came within 15% of the lattice's part in published calculations that have that scattering, but W was 4 times as high. Al was about 2 to 3.5 times as high as published even without it. TiN, HfN, TaC and NbC, which were checked for their high values, were 4 to 9 times as high as published lattice parts.", "The heat capacity is 1.99 MJ/(m³ K). In displacements as large as classical thermal motion's, the cubic forces are 34% of the harmonic ones. The strongest bonds set that figure, which says little of a loosely held atom. Over all the modes, most of which carry little heat, the phonons' widths are on average 5.1% of their frequencies, and would be 2.5% without four-phonon scattering. Four-phonon collisions make 20% of the scattering of those that carry the heat.", "Half of the heat is carried by phonons below 52 cm⁻¹, and nine tenths below 121, in a spectrum that reaches 569 and whose widest gap runs from 218 to 322. Half is carried by free paths of over 11 nm, in modes that hold 2.0% of the heat capacity. Half is carried by phonons that are faster than 2.0 km/s, and half by those that live longer than 4.1 ps. These medians follow whichever modes still carry the heat, so more scattering can raise them. Those figures are of the mean over directions. In the worst one, half of the heat is carried by modes that hold 0.27% of the heat capacity, and the carriers' velocities have a median component that way of 1.6 km/s, and their lifetimes a median of 7.5 ps. In the best, those are 1.8%, 1.4 km/s and 3.7 ps.", "By frequency, in steps of 20 cm⁻¹ from zero, the shares of the heat are 11, 23, 22, 16, 9, 7, 5 and 2%, with 4% above 160. By branch, counted from the lowest at each wavevector, the first 6 carry 21, 19, 19, 7, 7 and 3%, and the other 18 together 24%.", "These are the 8 modes with the largest shares of the heat on this mesh of 1,445 wavevectors, each with its number of equivalent wavevectors, its frequency, speed and lifetime, and their joint share: branch 3 at q = (1/17, 0, 0), ×6, 26 cm⁻¹, 4.5 km/s, 23 ps, 5.2%; branch 1 at q = (1/17, 0, 0), ×6, 13 cm⁻¹, 2.2 km/s, 72 ps, 4.1%; branch 3 at q = (1/17, 1/17, 0), ×6, 43 cm⁻¹, 4.1 km/s, 11 ps, 1.6%; branch 2 at q = (0, 1/17, 1/5), ×6, 19 cm⁻¹, 2.3 km/s, 28 ps, 1.5%; branch 2 at q = (1/17, 0, 1/5), ×6, 19 cm⁻¹, 2.3 km/s, 27 ps, 1.5%; branch 3 at q = (1/17, 0, 1/5), ×6, 34 cm⁻¹, 4.1 km/s, 8.4 ps, 1.5%; branch 3 at q = (0, 1/17, 1/5), ×6, 34 cm⁻¹, 4.2 km/s, 7.7 ps, 1.4%; branch 2 at q = (1/17, 0, 0), ×6, 13 cm⁻¹, 2.3 km/s, 22 ps, 1.4%. The modes nearest Γ also stand for the longer waves that the mesh misses, so their shares, and those of the lowest frequencies, depend on the mesh. The four-phonon rates are sampled at random, so the lifetime and share of a mode that is scattered mostly that way can be far off.", "It would be 30% higher without four-phonon scattering, the same with one isotope of each element, and 4% lower by relaxation times, which treat every collision as resisting the flow. Tunnelling between modes gives 9% of it, or 0.15 W/(m K), which is left out of the shares of the heat above. Our own correction for the longest sound waves, which phono3py's mesh samples poorly, gives 8% of the conductivity. In grains of 100 nm, whose walls scatter every phonon, it is 1.49 W/(m K), or 84% as much. That includes 0.15 W/(m K) of tunnelling, which was calculated again with the walls' scattering added to the modes' widths. Of the heat in those grains, tunnelling aside, half is carried below 61 cm⁻¹ and nine tenths below 130, and the lowest three branches carry 53%. With tunnelling, the conductivity within such a grain is 1.86 W/(m K) along a, 1.86 along b and 0.75 along c. Tunnelling isn't calculated again for the mean values without four-phonon scattering and with one isotope of each element, but is held at 0.15 W/(m K).", "By the fitted force constants, the lowest optical mode at Γ is 52 cm⁻¹, moving the atoms mostly perpendicular to c, with 39% of its kinetic energy on Se (21% on Se1 and 18% on Se2), 22% on Cu, 18% on Zn and 17% on Sr (11% on Sr2); and the lowest mode of the waves that double the cell, at A, is 31 cm⁻¹, moving the atoms mostly perpendicular to c, with 33% of its kinetic energy on Sr (31% on Sr2), 33% on Se (27% on Se2) and 24% on Zn. Under 40 cm⁻¹ the fit can be off by tens of cm⁻¹, and can hide a weak instability. A mode can be low because its atoms are heavy, so these shares needn't show which atom is held most loosely.", "At 600 K its phonons are strongly damped. Heat then also shifts their frequencies, which is left out, and can change the value by a third or more.", "A separate calculation of its harmonic spectrum, by frozen waves, found no imaginary mode at its own wavevectors.", "The remaining notes are on the crystal's structure and ground state.", "The magnetic order is undecided, since the lowest states are too close to rank with confidence. DFT often gives a metal weak moments that the real one lacks, so this one's may not be real."]}, "run_times": {"this_property": ["Drawing of randomly displaced supercells: 1 s on 4 vCPUs (Intel Xeon).", "r²SCAN single point, 174 runs (spin-polarised): from 17 s (24 atoms, 36 k-points) to 97 s (40 atoms, 54 k-points) on 16 vCPUs, summing to 2.1 h.", "phono3py and FourPhonon, phonon Boltzmann transport with three-phonon scattering and randomly sampled four-phonon processes, after a fit of force constants to given forces (8 atoms, 1,445 three-phonon q-points): 8.7 min on 16 vCPUs (AMD EPYC).", "Together these used 36 vCPU-hours."]}}